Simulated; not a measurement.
{"property": "capture of carriers at a defect's level", "host": "β-Ga₂O₃", "formula": "Ga2O3", "space_group": "C2/m", "defect": "Bi on a site of Ga", "symbol": "Bi_Ga", "level": "(+2/+1)", "lies_on": "site 2 of Ga's 2 kinds (6 O at a mean 2.00 Å in the crystal)", "series": ["Capture at the levels of Bi_Ga in β-Ga₂O₃", "Capture at the (+2/+1) level of Bi_Ga in β-Ga₂O₃, alone and with a neighbouring defect", "Capture at the (+2/+1) level of defects on a site of Ga in β-Ga₂O₃", "Capture at the (+2/+1) level of Bi on a cation's site, in several hosts"], "method": "Every value is calculated by DFT, and not measured, in our plane-wave PAW DFT code. Each is under its method's name: the screened hybrid HSE06; DD-r²SCAN, which is r²SCAN with a share of 1/ε∞ = 0.265 of unscreened exact exchange; the middle-range hybrid HISS; or plain r²SCAN, whose gap is too narrow. The cell has 170 sites, on r²SCAN's lattice, with one mean-value k-point and smooth cutoffs centred on 510 eV (HSE06 and HISS) and 540 eV (DD-r²SCAN and r²SCAN). Each charge's start came from a search of many sites, shapes and spins in r²SCAN and HSE06. HSE06 relaxed those starts. To find two states that a downhill path joins, one charge's structure is then given the other charge and relaxed. Each method relaxed both states at those spins, and followed each along the line through the minima, with closed shells kept unpolarised. Lower electronic states were searched for at both minima's structures, and not at the other points. The points take a looser SCF tolerance than the default, which moved a test's energy by under 0.2 meV. Where the carrier leaves its orbital on the defect, the difference of the two curves is extended as a straight line. Levels have Kumagai and Oba's correction (Phys. Rev. B 89, 195205), and count from that method's own band edges. The ions beyond the cell are added, as a second vibration that a point charge displaces, to the relaxation energies, Huang–Rhys factors, light, barriers and cross-sections. Cross-sections follow Alkauskas, Yan and Van de Walle (Phys. Rev. B 90, 075202), on each method's anharmonic curves. All take HSE06's electron–phonon coupling with the bands within 26 meV of the edge, uncorrected for the cell's charge, and a point charge's Sommerfeld factor at HSE06's harmonic mean mass. That analysis is by our own code. There is no spin–orbit coupling, dispersion term, vibrational entropy or narrowing of the gap by vibrations.", "lab_check": {"result": "This kind missed most of the marks that were set before it was compared with measurements. Only its levels passed. The figures are HSE06's, mostly for Si, Ge and GaN, and no gate oxide or silicon nitride was checked.", "levels": "Passed in HSE06 and DD-r²SCAN, and missed in the other two. 55 of 57 were found, and missed by 0.13 eV on average (10% of the gap), and by up to 0.67. DD-r²SCAN's missed by 0.13, HISS's by 0.18 and r²SCAN's by 0.28. Differences within a host missed by 0.14 eV, which is 90% of their mean size, though those over 0.2 eV had the right sign in 93% of pairs. The only three in oxides (Ga₂O₃ and ZnO) were all about 0.4 eV too shallow (34 to 71% of their depth). HSE06's gaps of GaN and AlN are 8% too narrow, and the other hybrids' 5 to 16% too wide. Oxides' gaps may be further off.", "relaxation_energies": "Missed. 20 were too large by 0.17 eV on average (53% of the measured mean), as an offset and not a factor, and the other hybrids' were larger still. In GaN about 0.07 eV of that comes from how the measured ones are defined. Changes within a host were good to 28%, and those over 0.1 eV had the right sign in 96% of pairs. Ten phonon energies were 37% too low, largely as they leave out the ions beyond the cell.", "light": "Missed. All 16 energies were too low, by 0.45 eV on average (17%; DD-r²SCAN's missed by 12% and HISS's by 11%) and by up to 1.3 in ZnO, though changes over 0.2 eV within a host all had the right sign. Ten widths in GaN were within 11% on average, but their order was unreliable.", "cross_sections": "Missed badly. 30 of 44 got a value. The 16 that release under three times their relaxation energy were off by a median factor of 10, and by up to 10⁵. The other 14 were off by a median factor of about 6,000, and by up to 10¹⁰ or more, nearly all too low, as were all 7 at attractive centres.", "barriers": "Missed. The cross-sections' own had a value for only 11, which missed by 0.02 eV on average, or as much as their size. Of the 16 classical barriers on the curves, 8 were under 0.1 eV, and the rest were 0.12 to 2.3 eV. So a high barrier or a small cross-section here doesn't show that the real capture is slow."}, "known_error": "A random sample, of 69 levels of 25 defects, was repeated in HSE06 in a cell about twice as large, at one k-point. In gaps over 2 eV the levels moved by 0.3% of the gap on average, the relaxation energies by 1.5% of their mean and the barriers by 5% of theirs. In narrower gaps those were 1.3%, 7% and 27%, the last mostly in a few cases. Cross-sections typically moved under twofold, but at worst by over 10⁵ (in Ge). By the later, fuller set of those repeats, about one in nine distances between the minima, and one in seven Huang–Rhys factors, moved by 10% or more. Searching 26 crossings in all coordinates changed their barriers by about 20% of their mean, and lowered 5 by over 0.1 eV. In a small cell, VASP's HSE06 repeated 172 sums of the two relaxation energies to 0.3% of their mean in the wider gaps, and to 0.5% in the narrower. In one more it ended in another electronic state, and was 55% higher. A barrier that rests on an extended curve is rough. Searching 47 defects again, with three times the random moves, found a state that was over 0.1 eV lower at 5 of their 154 stable charges (3%), all in oxides.", "definitions": "Q is the mass-weighted distance along the straight line from the higher charge's minimum (x = 0) to the lower's (x = 1). A charge's relaxation energy is its energy at the other's structure above its own minimum. Its phonon energy is from the cell's curvature along Q about that minimum, and its Huang–Rhys factor counts the phonons in its relaxation. A barrier on the curves is the least classical energy at which the two states meet, with the carrier at its band's edge. Tunnelling or a crossing off the line can make a real activation energy far lower, and a repulsive centre's field adds to it. Marcus's is (released − λ)²/4λ, for the mean relaxation energy λ, where the two are within twofold. A capture is inverted if it releases more than the final charge's relaxation energy. Light's energies are vertical ones, between the level and that band's edge. They're given where they lie in the gap and both charges keep the carrier on the defect, and don't show that it glows. A width is at half height, for a Gaussian. It takes one vibration along the line for all those in the cell, and so is narrower than they would give wherever soft and stiff ones both take part. A cross-section is for direct capture by many phonons alone, into one final structure, and is the coefficient over √(3kT/m), with the density-of-states mass. It leaves out capture through excited or hydrogen-like states, other vibrations, Auger capture and light, so a real one can be far larger. The carrier is taken to be in its band, though many oxides trap holes by themselves. A host's atom between the sites, with an empty site beside it, has sometimes just swung aside by about 1 Å, with its bonds whole. A small v is a vacancy.", "notes_with_values_in_HSE06_unless_they_name_another_method": ["In this host HSE06 traps a hole with no defect, about 0.24 eV from its band's edge. So a defect binds one only by as much as its level is deeper than that."], "band_gap_eV": {"HSE06": 4.21, "DD-r²SCAN": 5.54, "HISS": 5.39, "r²SCAN": 3.02}, "level_above_valence_band_eV": {"HSE06": 2.03, "DD-r²SCAN": 2.72, "HISS": 2.73, "r²SCAN": 1.11}, "distance_between_the_minima_u½Å": {"HSE06": 2.1, "DD-r²SCAN": 2.12, "HISS": 2.13, "r²SCAN": 2.1}, "longest_move_of_an_atom_Å": {"HSE06": 0.16, "DD-r²SCAN": 0.16, "HISS": 0.16, "r²SCAN": 0.15}, "part_of_each_relaxation_energy_from_ions_beyond_the_cell_eV": 0.3, "states": [{"charge": 2, "net_spin_μB": 0, "structure_in_HSE06": "One Bi lies on a 6-fold site of Ga, with 6 O at 2.05 to 2.12 Å.", "relaxation_energy_eV": {"HSE06": 1.19, "DD-r²SCAN": 1.29, "HISS": 1.36, "r²SCAN": 1.03}, "phonon_energy_meV": {"HSE06": 44, "DD-r²SCAN": 46, "HISS": 47, "r²SCAN": 40}, "Huang_Rhys_factor": {"HSE06": 24.0, "DD-r²SCAN": 25.0, "HISS": 26.0, "r²SCAN": 22.0}}, {"charge": 1, "net_spin_μB": 1, "structure_in_HSE06": "One Bi lies on a 6-fold site of Ga, with 6 O at 2.14 to 2.25 Å.", "relaxation_energy_eV": {"HSE06": 1.24, "DD-r²SCAN": 1.35, "HISS": 1.42, "r²SCAN": 1.1}, "phonon_energy_meV": {"HSE06": 41, "DD-r²SCAN": 43, "HISS": 44, "r²SCAN": 38}, "Huang_Rhys_factor": {"HSE06": 27.0, "DD-r²SCAN": 28.0, "HISS": 29.0, "r²SCAN": 25.0}}], "electron_capture": {"reaction": "Bi_Ga(+2) + e⁻ → Bi_Ga(+1)", "centre": "attractive", "energy_released_eV": {"HSE06": 2.18, "DD-r²SCAN": 2.82, "HISS": 2.66, "r²SCAN": 1.91}, "barrier_rests_on_an_extended_curve_in": "HSE06, DD-r²SCAN, HISS and r²SCAN", "Marcus's_barrier_eV": {"HSE06": 0.19, "DD-r²SCAN": 0.43, "HISS": 0.29, "r²SCAN": 0.17}, "emitted_light_eV": {"HSE06": 0.95, "DD-r²SCAN": 1.47, "HISS": 1.24, "r²SCAN": 0.81}, "its_width_at_0_K_eV": {"HSE06": 0.59, "DD-r²SCAN": 0.62, "HISS": 0.65, "r²SCAN": 0.55}, "absorbed_light_that_frees_the_carrier_eV": {"HSE06": 3.37, "DD-r²SCAN": 4.1, "HISS": 4.02, "r²SCAN": 2.94}, "direct_multiphonon_cross_section_at_300_K_cm²": {"HSE06": 2.4e-14, "DD-r²SCAN": 1.2e-16, "HISS": 2.7e-15, "r²SCAN": 5.5e-14}, "its_range_among_the_hybrids_in_decades": 2.3, "in_HSE06": {"coupling_eV_per_u½Å": 0.17, "coupling_taken_at": "Bi_Ga(+1)", "Sommerfeld_factor_at_300_K": 15.0, "coefficient_at_300_K_cm³_per_s": 5.4e-07, "cross_section_cm²": {"150 K": 2.2e-14, "450 K": 3.6e-14}, "its_activation_energy_near_300_K_eV": 0.02}}, "hole_capture": {"reaction": "Bi_Ga(+1) + h⁺ → Bi_Ga(+2)", "centre": "repulsive", "energy_released_eV": {"HSE06": 2.03, "DD-r²SCAN": 2.72, "HISS": 2.73, "r²SCAN": 1.11}, "barrier_on_the_curves_eV": {"r²SCAN": 0.0}, "Marcus's_barrier_eV": {"HSE06": 0.14, "DD-r²SCAN": 0.37, "HISS": 0.32, "r²SCAN": 0.0}, "emitted_light_eV": {"HSE06": 0.84, "DD-r²SCAN": 1.44, "HISS": 1.37, "r²SCAN": 0.08}, "its_width_at_0_K_eV": {"HSE06": 0.56, "DD-r²SCAN": 0.58, "HISS": 0.6}, "absorbed_light_that_frees_the_carrier_eV": {"HSE06": 3.26, "DD-r²SCAN": 4.08, "HISS": 4.16, "r²SCAN": 2.21}, "doubts_on_the_cross_section": "The coupling along the line is very weak, as it is where symmetry forbids it, so other vibrations, or a band just past the edge, may carry the capture. A point charge overstates the repulsion of so heavy or weakly screened a carrier.", "direct_multiphonon_cross_section_at_300_K_cm²": {"HSE06": 1.9e-23, "DD-r²SCAN": "under 1e-24", "HISS": "under 1e-24", "r²SCAN": 1e-21}, "in_HSE06": {"coupling_eV_per_u½Å": 0.0019, "coupling_taken_at": "Bi_Ga(+2)", "Sommerfeld_factor_at_300_K": 1.4e-05, "coefficient_at_300_K_cm³_per_s": 1.1e-16, "cross_section_cm²": {"150 K": "under 1e-24", "450 K": 1.9e-22}, "its_activation_energy_near_300_K_eV": 0.15}}, "agreement_between_methods": {"the_level_lies": {"in the gap's lower half": "HSE06, DD-r²SCAN and r²SCAN", "in the gap's upper half": "HISS"}, "the_lower_barrier_on_the_curves_is": {"neither, within 0.05 eV or both too high": "HSE06 and DD-r²SCAN", "the electron's": "HISS", "the hole's": "r²SCAN"}, "the_electron's_capture_is": {"inverted": "HSE06, DD-r²SCAN, HISS and r²SCAN"}, "the_hole's_capture_is": {"inverted": "HSE06, DD-r²SCAN, HISS and r²SCAN"}, "range_of_λ_among_the_hybrids_as_percent_of_its_mean": 14}, "atoms_in_HSE06": {"orbital_that_takes_the_carrier": "By Löwdin's projections at x = 0.5 and one k-point, which can make like atoms differ, it has 30% on Bi1 (mostly s), 11% on O1 (mostly p), 11% on O2 (mostly p), 9% on O3 (mostly p), 8% on O4 (mostly p) and 8% on O5 (mostly p), and 2% on the half of the atoms that is furthest from the defect.", "bonds_and_near_distances_that_change_most_Å_from_+2_to_+1": ["O5–Bi1 2.114 → 2.249", "O6–Bi1 2.116 → 2.250", "O4–Bi1 2.083 → 2.198", "O1–Bi1 2.045 → 2.144", "O2–Bi1 2.046 → 2.144", "O3–Bi1 2.046 → 2.141"], "columns": "atom | place at x = 0, in Å from the defect's middle | move to x = 1, in Å | moments at x = 0 and 1, in μB | Bader charges likewise", "nearest_atoms": ["Bi1 | 0.00 0.00 0.00 | -0.01 0.00 -0.08 | 0.00 0.21 | 2.73 2.31", "O1 | 0.35 1.61 -1.22 | 0.07 0.13 -0.05 | 0.00 0.15 | -1.24 -1.26", "O2 | 0.36 -1.61 -1.21 | 0.07 -0.13 -0.05 | 0.00 0.15 | -1.24 -1.26", "O3 | -2.01 0.00 -0.37 | -0.12 0.00 -0.01 | 0.00 0.11 | -1.26 -1.29", "O4 | 1.98 0.00 0.66 | 0.06 0.00 0.07 | 0.00 0.10 | -1.27 -1.30", "O5 | -0.16 -1.54 1.44 | 0.03 -0.09 0.03 | 0.00 0.09 | -1.27 -1.30", "O6 | -0.16 1.54 1.44 | 0.03 0.09 0.03 | 0.00 0.09 | -1.27 -1.30"]}, "curves_in_HSE06": {"columns": "x | Q in u½Å | the cell's energy in eV above its own minimum, of Bi_Ga(+2) | of Bi_Ga(+1). Brackets mark a point that the curve leaves out, as one charge's electrons are changing their state there or before it, and a dash one that wasn't obtained.", "points": ["-1.47 | -3.07 | 2.619 | –", "-1.10 | -2.31 | 1.417 | –", "-0.74 | -1.56 | 0.617 | (2.623)", "-0.38 | -0.80 | 0.154 | (1.759)", "0.00 | 0.00 | 0.000 | 0.939", "0.25 | 0.52 | 0.062 | 0.525", "0.50 | 1.05 | 0.238 | 0.230", "0.75 | 1.57 | 0.519 | 0.057", "1.00 | 2.10 | 0.892 | 0.000", "1.39 | 2.92 | 1.633 | 0.132", "1.84 | 3.86 | 2.664 | 0.583", "2.33 | 4.88 | (3.860) | 1.377", "2.87 | 6.01 | (5.148) | 2.565"]}, "host_crystal": {"primitive_cell_Å": ["0.0000 3.0398 0.0000", "-1.3888 0.0000 5.6410", "6.1283 -1.5199 0.0022"], "supercell_matrix": [[-2, -2, -1], [-4, 1, 0], [1, -1, -2]], "nearest_image_Å": 12.6, "means_over_directions_in_r²SCAN": {"optical_permittivity": 3.78, "static_permittivity": 11.0, "mean_longitudinal_optical_phonon_meV": 80}, "masses_of_one_band_and_valley_in_HSE06": {"electron": {"density_of_states": 0.27, "harmonic_mean": 0.27}, "hole": {"density_of_states": 3.7, "harmonic_mean": 3.6}}}, "run_times": ["HSE06 relaxation and search for lower electronic states in our DFT code, 3 runs (170 atoms): 21 to 30 s each on one H100.", "HSE06 in our DFT code: both charges' relaxations, the points of both curves, and the searches for lower electronic states (170 atoms): 170 s on one H100.", "HSE06 relaxation of the perfect supercell, and band edges in the primitive cell, in our DFT code (170 atoms): 19 s on one H200.", "HSE06 electron–phonon couplings with the band edges in our DFT code (170 atoms): 167 s on one H100.", "DD-r²SCAN in our DFT code: both charges' relaxations, the points of both curves, and the searches for lower electronic states (170 atoms): 225 s on one H100.", "DD-r²SCAN relaxation of the perfect supercell, and band edges in the primitive cell, in our DFT code (170 atoms): 17 s on one H200.", "HISS in our DFT code: both charges' relaxations, the points of both curves, and the searches for lower electronic states (170 atoms): 321 s on one H100.", "HISS relaxation of the perfect supercell, and band edges in the primitive cell, in our DFT code (170 atoms): 51 s on one H200.", "r²SCAN in our DFT code: both charges' relaxations, the points of both curves, and the searches for lower electronic states (170 atoms): 985 s on 32 vCPUs (AMD EPYC 9755).", "r²SCAN relaxation of the perfect supercell, and band edges in the primitive cell, in our DFT code (170 atoms): 20 s on 32 vCPUs (AMD EPYC)."]}